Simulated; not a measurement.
{"material": "amorphous SiO₂/largely crystalline HfO₂ with an oxide layer of 50% Gd and 50% Y", "family": "dipole layers between amorphous silica and largely crystalline hafnia", "design": {"dopant": "Y", "codopant": "Gd", "share": 50}, "added_cations_1e14_per_cm2": {"Gd": 3.63, "Y": 3.63}, "method": "Learned potentials made this structure. NEP89 quenched the two films, and PET-MAD relaxed them, and then, with every mass set to 25 u, melted the middle of the stack at 5000 K, held it at 3200 K for 4.5 ps, cooled it to 1400 K in 9 ps and then to 100 K, and relaxed it. r²SCAN in VASP at 420 eV (PAW, Γ point, dipole correction) then relaxed it for up to 12 steps, towards 0.12 eV/Å. Atoms tagged 0 stayed where the potentials put them, and those tagged 2 moved as one body. A threshold shift is the vacuum step of a blank, which is the same stack with a layer of HfO₂, less this stack's. The learned potential is poor for open 4f shells, so it melted Y in place of Gd, and only the DFT relaxation tells the two apart. There Gd is trivalent, with its 4f electrons held in the core, so their levels are left out of the gap. Our DFT code has no PAW file of Eu, Gd or Yb with 4f in the core, so VASP calculated these cells. The undoped ones are our DFT code's.", "check_against_measurements": "This method missed its check: for six elements, differences between mean shifts were 0.32 V off, where 0.25 was allowed and predicting no change gives 0.44. That supports a large change's direction, and not its size. The other quantities are unchecked. Measured with Gd alone, in other stacks: about −0.35 V from a cap of unknown dose, though +0.11 V without the gate's silicon overlayer (Caraveo-Frescas et al., Applied Physics Letters, 2012). Measured with Y alone, in other stacks: −0.14 V for 0.1 nm of its oxide, and −0.22 V for 0.7 nm (Zheng et al., IEEE Transactions on Electron Devices, 2022).", "limits": "There is no silicon channel, gate metal or fixed charge, and the layer was put at the interface by hand. The potentials have no explicit long-range electrostatics. PET-MAD's energies favour large dipoles more than r²SCAN's do, so it probably exaggerates differences between layers. The slab's free faces can set its gap. The melt's height is fixed by an assumed volume for each oxide, which the added thickness mostly repeats.", "note": "This is one small glass. Its step scatters from glass to glass by 0.6 to 1.2 V, depending on the layer, so only the mean of many is a prediction. A state's shares are of its weight inside VASP's PAW spheres, and another division would give other shares.", "zero_of_the_shifts": "The blank only adds HfO₂ to HfO₂, which should shift nothing, yet its vacuum step lies 0.26 ± 0.05 V from that of the stack with no layer, for an unknown cause. So the zero of these shifts is unsure by about that much, and those from the blank were mostly more negative than the measured ones.", "threshold_shift_of_all_cells_V": {"mean": -0.5, "standard_error": 0.072, "cells": 128, "mean_from_the_stack_with_no_layer": -0.236}, "r2SCAN": {"vacuum_step_hafnia_less_silica_eV": -0.225, "slab_gap_eV": 4.279, "highest_filled_state_shares": {"O": 0.95, "Si": 0.0, "Hf": 0.05, "Gd": 0.0, "Y": 0.0}, "lowest_empty_state_shares": {"O": 0.34, "Si": 0.12, "Hf": 0.19, "Gd": 0.16, "Y": 0.19}, "threshold_shift_V": -0.743, "largest_force_left_eV_per_angstrom": 0.094, "dopants": {"Gd": {"effective_coordination_number": 5.62, "oxygen_bond_angstrom": 2.293, "share_of_its_oxygens_on_Si": 0.16, "share_of_its_oxygens_on_Hf": 0.68}, "Y": {"effective_coordination_number": 4.47, "oxygen_bond_angstrom": 2.231, "share_of_its_oxygens_on_Si": 0.35, "share_of_its_oxygens_on_Hf": 0.41}}, "Si_O_Si_bridges": 45, "oxygens_on_one_Si": 6, "O_O_bonds": 0}, "structure_from_the_learned_potentials": {"cell_angstrom": [10.5, 10.5, 29.0], "elements": "O O O Si O O Si O O Si Si Si O O Si Si O Si O Si O Si Si Si O O Si O Si O O O Si Si O O Si O O Si O O Si O O O O O O O O O O Si O Si Si O O Si O O O O O O O O Si O O O O Hf Hf O O O O O O O O Hf Hf O O Hf O O O Hf O O O O Hf Hf O O O O Hf O Hf O O O Hf O Hf Hf O O O O O Hf Hf Hf O O O Hf Hf O O Hf O Hf O O O Hf O Hf O O O O Hf O Hf O O O Gd Y O O O O Y O O Gd Gd Y O O Y O Gd O", "tags": "01101111001111000100001000001101110101111011110100001100111001111000101021211221222121121211111111222211122221221211122112212211122222112112221111111111111111111111", "positions_angstrom": [[9.99, 1.163, 5.243], [6.555, 1.206, 10.845], [3.792, 8.369, 12.674], [6.334, 0.602, 7.033], [10.145, 8.33, 9.204], [7.869, 5.599, 12.765], [9.441, 5.542, 13.311], [0.384, 9.258, 11.347], [8.33, 4.993, 7.735], [7.31, 4.896, 8.999], [10.378, 1.788, 9.16], [4.066, 8.388, 9.585], [8.284, 9.73, 10.575], [0.238, 2.953, 10.234], [10.016, 8.405, 7.623], [2.273, 7.023, 6.853], [2.165, 5.665, 5.955], [7.442, 6.582, 11.545], [5.89, 4.426, 8.319], [10.462, 2.546, 6.032], [2.137, 4.033, 8.024], [7.879, 7.685, 5.809], [2.518, 5.241, 12.226], [8.198, 4.75, 6.118], [9.816, 9.944, 7.123], [5.176, 10.099, 6.481], [4.969, 8.501, 6.703], [7.59, 0.715, 6.014], [5.974, 1.539, 12.358], [6.936, 6.1, 10.051], [8.616, 7.689, 7.247], [4.861, 2.68, 12.341], [9.971, 4.387, 10.426], [9.505, 8.69, 10.638], [2.608, 6.528, 8.378], [8.4, 4.141, 10.016], [9.007, 10.452, 5.798], [2.116, 3.969, 13.159], [2.559, 4.832, 10.612], [7.602, 0.496, 9.839], [2.649, 0.081, 11.54], [3.49, 7.952, 6.258], [4.583, 7.051, 12.015], [8.824, 7.422, 11.334], [8.84, 1.439, 9.44], [4.867, 0.271, 12.907], [8.546, 9.016, 5.046], [10.137, 4.904, 11.946], [6.987, 0.029, 8.398], [0.841, 7.789, 6.902], [8.214, 6.169, 5.276], [1.482, 3.083, 5.671], [4.157, 7.039, 10.456], [4.067, 9.793, 11.933], [6.249, 7.796, 5.965], [5.566, 3.624, 6.92], [1.933, 5.204, 9.161], [6.159, 7.373, 12.161], [0.924, 0.587, 9.512], [2.477, 4.132, 6.439], [10.492, 2.224, 7.615], [4.086, 5.682, 12.678], [4.81, 9.517, 10.53], [2.522, 8.976, 9.52], [1.701, 6.588, 12.466], [5.664, 2.043, 7.233], [4.088, 3.887, 6.292], [4.992, 8.235, 8.292], [1.572, 9.944, 10.435], [6.736, 4.058, 5.872], [0.319, 5.39, 9.426], [9.41, 3.754, 5.688], [3.597, 0.386, 21.94], [8.967, 0.474, 19.872], [2.185, 5.643, 22.425], [10.228, 9.374, 19.695], [2.383, 9.06, 20.324], [8.806, 2.144, 23.905], [8.807, 9.14, 23.906], [10.258, 5.493, 19.903], [1.07, 0.393, 22.14], [6.321, 3.894, 22.14], [0.748, 9.144, 23.952], [6.638, 5.59, 18.5], [10.101, 0.392, 23.532], [7.429, 2.401, 16.282], [0.881, 9.866, 16.752], [2.186, 9.142, 22.426], [2.809, 2.134, 15.23], [8.806, 5.644, 23.907], [7.587, 5.542, 16.404], [9.216, 3.726, 19.936], [7.635, 2.168, 20.281], [7.836, 0.459, 18.221], [7.729, 5.731, 20.236], [10.182, 2.056, 19.66], [1.224, 5.674, 18.51], [6.554, 2.176, 18.17], [8.849, 7.387, 21.948], [3.556, 9.14, 23.898], [8.849, 0.388, 21.949], [0.747, 2.144, 23.953], [1.332, 9.034, 18.532], [2.744, 0.076, 18.227], [8.802, 3.876, 16.286], [6.322, 0.395, 22.14], [3.596, 3.89, 21.942], [1.068, 3.893, 22.137], [4.849, 7.393, 23.527], [9.015, 9.835, 15.143], [7.437, 9.144, 22.433], [2.184, 2.144, 22.425], [7.94, 7.428, 18.202], [5.995, 2.143, 23.953], [2.651, 7.36, 18.219], [4.867, 9.206, 19.768], [0.027, 4.591, 17.237], [4.848, 0.392, 23.526], [10.101, 3.892, 23.531], [0.118, 0.427, 15.325], [2.6, 2.201, 20.326], [1.071, 7.392, 22.139], [6.322, 7.394, 22.142], [3.835, 3.852, 19.604], [4.849, 3.892, 23.526], [5.996, 5.642, 23.954], [0.092, 7.392, 18.193], [3.968, 7.319, 19.848], [5.463, 3.966, 18.094], [7.436, 2.144, 22.432], [3.554, 2.141, 23.896], [3.556, 5.644, 23.897], [0.749, 5.642, 23.952], [10.101, 7.392, 23.531], [4.982, 1.948, 19.496], [9.134, 7.441, 19.791], [3.598, 7.388, 21.941], [5.013, 5.553, 20.005], [7.762, 9.095, 20.294], [8.846, 3.891, 21.949], [7.436, 5.644, 22.434], [5.996, 9.145, 23.953], [3.702, 0.471, 19.897], [8.051, 3.823, 18.32], [7.087, 1.398, 13.468], [5.438, 0.659, 17.029], [3.359, 0.22, 16.186], [1.566, 7.878, 14.125], [6.696, 8.76, 16.054], [2.7, 4.334, 17.967], [2.116, 6.095, 15.468], [10.315, 2.323, 15.787], [3.893, 6.879, 16.367], [9.835, 6.972, 14.044], [2.45, 5.654, 20.248], [7.093, 0.397, 15.378], [6.461, 9.15, 18.275], [2.95, 1.98, 13.097], [9.638, 4.468, 14.503], [3.322, 8.649, 15.504], [8.435, 7.579, 15.938], [1.534, 10.414, 14.07], [1.486, 3.944, 15.562], [5.292, 7.129, 18.096]]}, "structure_after_r2SCAN": {"cell_angstrom": [10.5, 10.5, 29.0], "elements": "O O O Si O O Si O O Si Si Si O O Si Si O Si O Si O Si Si Si O O Si O Si O O O Si Si O O Si O O Si O O Si O O O O O O O O O O Si O Si Si O O Si O O O O O O O O Si O O O O Hf Hf O O O O O O O O Hf Hf O O Hf O O O Hf O O O O Hf Hf O O O O Hf O Hf O O O Hf O Hf Hf O O O O O Hf Hf Hf O O O Hf Hf O O Hf O Hf O O O Hf O Hf O O O O Hf O Hf O O O Gd Y O O O O Y O O Gd Gd Y O O Y O Gd O", "tags": "01101111001111000100001000001101110101111011110100001100111001111000101021211221222121121211111111222211122221221211122112212211122222112112221111111111111111111111", "positions_angstrom": [[9.99, 1.163, 5.243], [6.506, 1.269, 10.712], [3.827, 8.45, 12.593], [6.334, 0.602, 7.033], [10.129, 8.348, 9.204], [7.914, 5.558, 12.698], [9.499, 5.514, 13.211], [0.406, 9.299, 11.323], [8.33, 4.993, 7.735], [7.31, 4.896, 8.999], [10.388, 1.774, 9.147], [4.085, 8.388, 9.587], [8.291, 9.778, 10.602], [0.258, 2.941, 10.213], [10.016, 8.405, 7.623], [2.273, 7.023, 6.853], [2.165, 5.665, 5.955], [7.462, 6.588, 11.531], [5.89, 4.426, 8.319], [10.462, 2.546, 6.032], [2.137, 4.033, 8.024], [7.879, 7.685, 5.809], [2.512, 5.309, 12.209], [8.198, 4.75, 6.118], [9.816, 9.944, 7.123], [5.176, 10.099, 6.481], [4.969, 8.501, 6.703], [7.59, 0.715, 6.014], [5.96, 1.663, 12.216], [6.966, 6.114, 10.034], [8.616, 7.689, 7.247], [4.809, 2.759, 12.156], [9.977, 4.374, 10.357], [9.511, 8.729, 10.647], [2.608, 6.528, 8.378], [8.4, 4.118, 9.992], [9.007, 10.452, 5.798], [2.11, 4.029, 13.121], [2.559, 4.87, 10.602], [7.607, 0.515, 9.818], [2.714, 0.15, 11.396], [3.49, 7.952, 6.258], [4.601, 7.099, 12.018], [8.821, 7.46, 11.328], [8.849, 1.444, 9.412], [4.898, 0.366, 12.835], [8.546, 9.016, 5.046], [10.196, 4.934, 11.843], [6.987, 0.029, 8.398], [0.841, 7.789, 6.902], [8.214, 6.169, 5.276], [1.482, 3.083, 5.671], [4.2, 7.039, 10.453], [4.107, 9.866, 11.864], [6.249, 7.796, 5.965], [5.566, 3.624, 6.92], [1.932, 5.211, 9.149], [6.187, 7.37, 12.173], [0.932, 0.568, 9.452], [2.477, 4.132, 6.439], [10.492, 2.224, 7.615], [4.075, 5.752, 12.718], [4.858, 9.539, 10.477], [2.536, 8.951, 9.499], [1.72, 6.668, 12.425], [5.664, 2.043, 7.233], [4.088, 3.887, 6.292], [4.992, 8.235, 8.292], [1.597, 9.948, 10.39], [6.736, 4.058, 5.872], [0.308, 5.375, 9.346], [9.41, 3.754, 5.688], [3.742, 0.395, 21.514], [9.105, 0.513, 19.459], [2.329, 5.651, 21.999], [10.327, 9.406, 19.201], [2.471, 9.092, 19.905], [8.95, 2.153, 23.478], [8.952, 9.149, 23.479], [10.414, 5.568, 19.64], [1.214, 0.402, 21.713], [6.465, 3.903, 21.714], [0.892, 9.152, 23.525], [6.729, 5.589, 18.172], [10.246, 0.401, 23.106], [7.41, 2.484, 16.001], [0.987, 9.469, 16.204], [2.33, 9.151, 21.999], [2.903, 2.111, 15.037], [8.951, 5.653, 23.481], [7.678, 5.535, 16.106], [9.395, 3.802, 19.508], [7.747, 2.142, 19.865], [8.007, 0.496, 17.78], [7.872, 5.734, 19.852], [10.298, 2.091, 19.284], [1.322, 5.69, 18.184], [6.642, 2.183, 17.909], [8.993, 7.396, 21.521], [3.7, 9.149, 23.472], [8.994, 0.397, 21.522], [0.891, 2.152, 23.526], [1.444, 8.983, 18.117], [2.708, 0.115, 17.776], [8.837, 3.843, 16.067], [6.466, 0.404, 21.713], [3.74, 3.899, 21.515], [1.212, 3.901, 21.711], [4.993, 7.401, 23.1], [9.198, 9.865, 14.684], [7.582, 9.153, 22.006], [2.328, 2.153, 21.998], [8.017, 7.404, 17.873], [6.139, 2.152, 23.527], [2.745, 7.342, 17.892], [4.909, 9.229, 19.347], [0.012, 4.423, 17.216], [4.993, 0.401, 23.099], [10.246, 3.901, 23.105], [0.278, 0.391, 15.061], [2.69, 2.221, 19.904], [1.215, 7.401, 21.712], [6.466, 7.403, 21.715], [3.945, 3.859, 19.243], [4.993, 3.901, 23.1], [6.14, 5.651, 23.528], [0.168, 7.349, 17.834], [4.087, 7.329, 19.46], [5.526, 3.961, 17.773], [7.58, 2.153, 22.005], [3.698, 2.15, 23.469], [3.7, 5.653, 23.47], [0.893, 5.65, 23.525], [10.245, 7.401, 23.104], [5.05, 1.928, 19.15], [9.247, 7.462, 19.418], [3.742, 7.397, 21.514], [5.142, 5.576, 19.642], [7.894, 9.127, 19.892], [8.99, 3.9, 21.522], [7.581, 5.652, 22.007], [6.14, 9.154, 23.526], [3.718, 0.476, 19.468], [8.059, 3.839, 18.034], [7.14, 1.585, 13.249], [5.559, 0.617, 16.765], [3.592, 0.125, 15.792], [1.554, 7.905, 14.153], [6.858, 8.797, 15.688], [2.797, 4.342, 17.587], [1.984, 6.076, 15.47], [10.334, 2.221, 15.626], [3.966, 6.662, 16.074], [9.872, 6.943, 13.914], [2.594, 5.636, 19.85], [7.296, 0.45, 15.102], [6.563, 9.177, 17.916], [2.912, 2.039, 12.91], [9.766, 4.416, 14.358], [3.472, 8.47, 15.249], [8.552, 7.575, 15.674], [1.737, 10.517, 13.818], [1.554, 3.838, 15.507], [5.377, 7.115, 17.714]]}, "run_times": ["melt and quench of 2 cells with the learned potential PET-MAD, 64 runs (164 atoms): 1,919 to 4,267 s each on 4 vCPUs (AMD EPYC, Intel Xeon).", "r²SCAN relaxation in VASP, 128 runs (164 atoms): 941 to 3,904 s each on 16 vCPUs (AMD EPYC, Intel Xeon).", "HSE06 single point in VASP, 4 runs (164 atoms): 1,253 to 2,311 s each on 16 vCPUs (AMD EPYC, Intel Xeon)."]}